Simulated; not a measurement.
{"formula": "Na3ScNp2Se6", "space_group": "C2/m", "property": "Bader charges", "method": {"name": "r²SCAN+rVV10, with Bader's analysis of the density", "program": "our DFT code", "known_error": "In our tests on over 100 crystals, our DFT code's and VASP's mean charges of an element differed by 0.01 e in the median, and by about 0.3 e at most, in perchlorates, where our DFT code's match a calculation with all the electrons."}, "notes": ["A Bader charge is not an oxidation state: in a salt it's usually smaller, and in an alloy it also counts how the atoms share the space.", "Our own script averages the atoms' charges, and gives any maximum of the density on a bond between two like atoms of a non-metal or metalloid to those atoms.", "The values leave out spin–orbit coupling.", "The remaining notes are on the crystal's structure and ground state.", "A partly filled 5f shell has several states in r²SCAN, and a calculation can end in one that is up to 0.1 eV per atom above the lowest, with another gap and another ranking of the magnetic orders.", "The ground state's moments on neptunium are the spins alone, without the orbital moments that spin–orbit coupling brings. The real moments on neptunium, and their order, may be quite different, or they may vanish.", "r²SCAN puts the filled 5f levels of neptunium too high and the empty ones too low, so the real gap may be much wider than r²SCAN's.", "With spin–orbit coupling a gap in r²SCAN+rVV10 is usually too narrow, so it needn't be nearer the real one than the gap without.", "r²SCAN+rVV10 can choose the wrong magnetic order, or give one to a crystal that really has none."], "caution": "The crystal's structure or ground state is in some doubt; see the notes after the results.", "values": {"mean_charges_e": {"Na": 0.86, "Sc": 1.81, "Np": 1.78, "Se": -1.33}, "mean_basin_volumes_Å3": {"Na": 9.5, "Sc": 11.2, "Np": 21.8, "Se": 36.7}}, "structure": {"cell": {"a": 7.164, "b": 12.412, "c": 7.237, "beta": 109.36}, "sites": [["Na", "2a", 0, 0, 0], ["Na", "4g", 0, 0.3307, 0], ["Sc", "2d", 0, 0.5, 0.5], ["Np", "4h", 0, 0.1663, 0.5], ["Se", "4i", 0.2627, 0, 0.731], ["Se", "8j", 0.2351, 0.3423, 0.7323]], "relaxed_in": "r²SCAN+rVV10", "starting_structure": "a calculated one from the Alexandria database"}, "ground_state": {"method": "r²SCAN+rVV10", "program": "our DFT code", "energy_above_hull_meV_per_atom": 14, "magnetic_order": "ferromagnetic"}, "notes_on_the_results": {"notes": ["The remaining notes are on the crystal's structure and ground state.", "The gap depends on the magnetic order: on the k-points of the final runs in r²SCAN+rVV10, an order with opposed spins at +1.6 meV per Np has a gap about 0.4 eV wider than the given order's."]}, "run_times": {"this_property": ["Our DFT code, r²SCAN+rVV10 single point with Bader charges (12 atoms, 180 k-points, spin-polarised): 66 s on 16 vCPUs (Intel Xeon)."]}}